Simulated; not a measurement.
{"formula": "Ag2ScAlO4", "space_group": "P-3m1", "property": "spin–orbit splittings at the band edges", "method": {"name": "r²SCAN with spin–orbit coupling", "program": "dft", "known_error": "In our tests on 11 semiconductors with no atom heavier than tellurium, r²SCAN's split-off energies were typically 5% under the measured ones (in Carrier and Wei, arXiv:cond-mat/0403409), while its gaps are usually too narrow, and its spin splittings have had only one test against measurement (Sakano et al., arXiv:1205.3005)."}, "notes": ["The bands, and so the gap, were made self-consistent with spin–orbit coupling, with no atom moved.", "The crystal has an inversion, which with time reversal keeps every level twofold, so no band's spins are split.", "The remaining notes are on the crystal's structure and ground state.", "r²SCAN puts Cu's and Ag's filled d levels too high, so such a compound's gap is typically 0.8 to 1.5 eV too narrow, and can close."], "values": {"r²SCAN_gap_without_the_coupling_eV": 2.0, "r²SCAN_gap_with_the_coupling_eV": 1.99, "valence_top_at": "L", "conduction_bottom_at": "Γ", "valence_spin_splitting_meV": 0, "valence_spin_splitting_coefficient_α_eV_Å": 0, "conduction_spin_splitting_meV": 0, "conduction_spin_splitting_coefficient_α_eV_Å": 0}, "structure": {"cell": {"a": 3.038, "c": 12.392}, "sites": [["Ag", "2d", "1/3", "2/3", 0.2564], ["Sc", "1a", 0, 0, 0], ["Al", "1b", 0, 0, 0.5], ["O", "2d", "1/3", "2/3", 0.0883], ["O", "2d", "1/3", "2/3", 0.4262]], "relaxed_in": "r²SCAN", "starting_structure": "a calculated one from the Open Quantum Materials Database"}, "ground_state": {"method": "r²SCAN", "program": "dft", "energy_above_hull_meV_per_atom": 67, "magnetic_order": "none"}, "notes_on_the_results": {"notes": ["Without the coupling, neither edge is a threefold level that lies clear of the other bands, so no split-off energy is given."]}, "run_times": {"this_property": ["r²SCAN+SOC single point with band energies (8 atoms, 128 k-points, with a search for the band edges over many further k-points): 7 s on 16 vCPUs (AMD EPYC)."]}}